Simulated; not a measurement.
{"formula": "LuOs2Al10", "space_group": "Cmcm", "property": "Bader charges", "method": {"name": "r²SCAN, with Bader's analysis of the density", "program": "our DFT code", "known_error": "In our tests on over 100 crystals, our DFT code's and VASP's mean charges of an element differed by 0.01 e in the median, and by about 0.3 e at most, in perchlorates, where our DFT code's match a calculation with all the electrons."}, "notes": ["Sites are numbered by element in the order of the structure's list, and are given only where an element's atoms differ by 0.05 e or more.", "A Bader charge is not an oxidation state: in a salt it's usually smaller, and in an alloy it also counts how the atoms share the space.", "Our own script averages the atoms' charges, and gives any maximum of the density on a bond between two like atoms of a non-metal or metalloid to those atoms.", "Electrons between the atoms, as in an electride, count as an atom's unless the density has a maximum there.", "The values leave out spin–orbit coupling."], "values": {"mean_charges_e": {"Lu": 1.58, "Os": -6.46, "Al": 1.13}, "charges_of_unlike_sites_e": {"Al1": 1.52, "Al2": 1.0, "Al3": 1.09, "Al4": 0.92, "Al5": 1.13}, "mean_basin_volumes_Å3": {"Lu": 15.4, "Os": 42.8, "Al": 10.7}}, "structure": {"cell": {"a": 9.037, "b": 10.16, "c": 9.056}, "sites": [["Lu", "4c", 0, 0.1303, 0.25], ["Os", "8d", 0.25, 0.25, 0], ["Al", "8e", 0.2238, 0, 0], ["Al", "8f", 0, 0.1551, 0.6003], ["Al", "8f", 0, 0.3764, 0.0483], ["Al", "8g", 0.1509, 0.6316, 0.25], ["Al", "8g", 0.2205, 0.3653, 0.25]], "relaxed_in": "r²SCAN", "starting_structure": "a measured one from the Crystallography Open Database"}, "ground_state": {"method": "r²SCAN", "program": "our DFT code", "energy_above_hull_meV_per_atom": 0, "magnetic_order": "none"}, "run_times": {"this_property": ["Our DFT code, r²SCAN single point with Bader charges (26 atoms, 240 k-points): 60 s on 16 vCPUs (AMD EPYC)."]}}